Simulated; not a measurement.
{"formula": "K2ZrTe3", "space_group": "P2_1/c", "property": "spin–orbit splittings at the band edges", "method": {"name": "r²SCAN with spin–orbit coupling", "program": "dft", "known_error": "In our tests on 11 semiconductors with no atom heavier than tellurium, r²SCAN's split-off energies were typically 5% under the measured ones (in Carrier and Wei, arXiv:cond-mat/0403409), while its gaps are usually too narrow, and its spin splittings have had only one test against measurement (Sakano et al., arXiv:1205.3005)."}, "notes": ["The bands, and so the gap, were made self-consistent with spin–orbit coupling, with no atom moved.", "The crystal has an inversion, which with time reversal keeps every level twofold, so no band's spins are split."], "caution": "The crystal's structure or ground state is in some doubt; see the notes after the results.", "values": {"r²SCAN_gap_without_the_coupling_eV": 0.47, "r²SCAN_gap_with_the_coupling_eV": 0.39, "valence_top_at": "Γ", "conduction_bottom_at": "Γ", "valence_spin_splitting_meV": 0, "valence_spin_splitting_coefficient_α_eV_Å": 0, "conduction_spin_splitting_meV": 0, "conduction_spin_splitting_coefficient_α_eV_Å": 0}, "structure": {"cell": {"a": 8.745, "b": 14.339, "c": 7.013, "beta": 103.71}, "sites": [["K", "4e", 0.1193, 0.1394, 0.0232], ["K", "4e", 0.3346, 0.0295, 0.6492], ["Zr", "4e", 0.2905, 0.7503, 0.3105], ["Te", "4e", 0.0656, 0.6525, 0.0124], ["Te", "4e", 0.2751, 0.5853, 0.5747], ["Te", "4e", 0.4572, 0.1895, 0.3507]], "relaxed_in": "r²SCAN+rVV10", "starting_structure": "a calculated one from the Materials Project"}, "ground_state": {"method": "r²SCAN+rVV10", "program": "dft", "energy_above_hull_meV_per_atom": 10, "magnetic_order": "none"}, "notes_on_the_results": {"notes": ["Without the coupling, neither edge is a threefold level that lies clear of the other bands, so no split-off energy is given.", "The remaining notes are on the crystal's structure and ground state.", "The crystal lies 10 meV per atom above another structure of this formula, one from OQMD in space group P2_1/m.", "The ground state's band edges weren't searched for again with spin–orbit coupling, so its gap with that may be too wide.", "In r²SCAN+rVV10, a gap as narrow as this crystal's is often half the real one, or less."]}, "run_times": {"this_property": ["r²SCAN single point (24 atoms, 12 k-points): 24 s on 4 vCPUs (AMD EPYC).", "r²SCAN single point (24 atoms, 48 k-points): 15 s on 16 vCPUs (AMD EPYC).", "r²SCAN single point with band energies, 3 runs (24 atoms, 40 k-points): from 21 s (bands at 20 k-points) to 54 s (bands at 77 k-points) on 16 vCPUs (AMD EPYC), summing to 1.7 min.", "r²SCAN+SOC single point with band energies (24 atoms, 24 k-points, with a search for the band edges over many further k-points): 43 s on 16 vCPUs (AMD EPYC).", "Together these used 45 vCPU-minutes."]}}